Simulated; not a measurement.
{"formula": "Ti2Ta2Zn", "space_group": "Fmmm", "property": "altermagnetism and spin splitting", "method": {"name": "r²SCAN", "program": "our DFT code", "known_error": "Its classing of a given order agreed with a second analysis for all 137 antiferromagnets in our tests, so it is as sure as the calculated order and structure."}, "notes": ["The values leave out spin–orbit coupling.", "The remaining notes are on the crystal's structure and ground state.", "r²SCAN can give a metal moments that are too large, or that the real one lacks, and can choose the wrong order."], "values": {"is_altermagnet": false, "largest_spin_moment_within_a_sphere_μB": 0.63}, "structure": {"cell": {"a": 3.508, "b": 4.305, "c": 22.461}, "sites": [["Ti", "8i", 0, 0, 0.4051], ["Ta", "8i", 0, 0, 0.1961], ["Zn", "4a", 0, 0, 0]], "relaxed_in": "r²SCAN", "starting_structure": "a calculated one from the Alexandria database"}, "ground_state": {"method": "r²SCAN", "program": "our DFT code", "energy_above_hull_meV_per_atom": 64, "magnetic_order": "antiferromagnetic"}, "repeats": [{"of": "an analysis of altermagnetism", "report": ["VASP calculated it again in r²SCAN, from its magnetic order and with no atom moved. The largest moment in an atom's sphere is 0.64 μB, where it was 0.63.", "Spin symmetry: it isn't an altermagnet, since an inversion takes one spin's atoms to the other's, which makes the two spins' bands the same at every k-point. None of the orders that the ground state searched is one.", "VASP made no search of its own for magnetic orders."], "run_times": {"this_calculation": ["VASP, r²SCAN single point (5 atoms, 63 k-points, spin-polarised, light settings): 2.8 min on 4 vCPUs (AMD EPYC).", "VASP, r²SCAN single point (5 atoms, 513 k-points, spin-polarised): 3.9 min on 16 vCPUs (AMD EPYC).", "Together these used 73 vCPU-minutes."]}}], "notes_on_the_results": {"notes": ["In the calculated order, spins are parallel out to 3.51 Å, and opposed in all of the Ti–Ti pairs at 4.26 Å and in none at 4.30 Å. The real crystal's pattern can be another.", "It isn't an altermagnet, since an inversion takes one spin's atoms to the other's, which makes the two spins' bands the same at every k-point. None of the orders that were searched is one."]}}